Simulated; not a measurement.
{"formula": "Sc4CoPd2", "space_group": "R-3m", "property": "relaxed structure and formation energy", "method": {"name": "r²SCAN", "program": "dft", "known_error": "On magnetic metals in our tests, it missed measured formation enthalpies by 0.08 eV per atom and volumes by 2% on average. Its competing phases and elements may have used any of our builds. Put on one zero, their energies agreed within 0.13 meV per atom in nine of ten, but about one magnetic run in fifty ended in another state."}, "notes": ["A learned potential took the relaxation's first steps, and DFT finished it. No distortion of lower symmetry was looked for, except any that an order of spins or orbitals brings, so the crystal may be unstable against one.", "The hull is built from a list of measured and predicted phases of these elements, in the same method. Most of those were relaxed by a learned potential and then loosely by DFT, which in a few left the potential's cell as it was.", "In our tests the cohesive energies of 22 transition metals missed by 0.4 eV per atom on average, and a compound carries its elements' errors in proportion.", "The states at the Fermi level are averaged over about 0.1 eV.", "A label such as Sc1 counts that element's sites, in the structure's order.", "The formation energy is relative to hcp Sc (ferromagnetic in r²SCAN, unlike the real metal; the moments lower that metal by about 40 meV per Sc atom), ferromagnetic fcc Co (lower in r²SCAN than its usual form) and fcc Pd (ferromagnetic in r²SCAN, unlike the real metal; the moments lower that metal by about 10 meV per Pd atom).", "Our list of phases has no other structure of this formula, so none was compared.", "r²SCAN puts the magnetic metals Cr, Fe and Co too low in energy beside many of their compounds, so one that has been made can seem unstable, most of all where that element is among its competing phases. In our tests, the formation energies of CoSb, Co₂P, Zr₂Co, HfCo₂, FeGe, FeSi and Cr₃Si lay about 0.1 to 0.2 eV per atom above measured ones, but those of Pt's alloys with Cr or Fe (CrPt₃, FePt, FePt₃ and Fe₃Pt) lay about as far below.", "A non-collinear magnetic order, of which none was calculated, may be lower.", "r²SCAN can give a metal moments that are too large, or that the real one lacks, and can choose the wrong order."], "structure": {"cell": {"a": 4.555, "c": 22.385}, "sites": [["Sc", "6c", 0, 0, 0.1235], ["Sc", "6c", 0, 0, 0.3745], ["Co", "3a", 0, 0, 0], ["Pd", "6c", 0, 0, 0.2519]], "relaxed_in": "r²SCAN", "before_relaxation": {"source": "a guess, made by putting other elements into a known structure and scaling its cell", "space_group": "R-3m", "cell": {"a": 4.563, "c": 22.24}, "sites": [["Sc", "6c", 0, 0, 0.1246], ["Sc", "6c", 0, 0, 0.3755], ["Co", "3a", 0, 0, 0], ["Pd", "6c", 0, 0, 0.2515]]}}, "values": {"formation_energy_eV_per_atom": -0.557, "energy_above_hull_meV_per_atom": 91, "cohesive_energy_eV_per_atom": 4.71, "band_gap_eV": 0.0, "states_at_fermi_level_per_eV_per_atom": 0.49, "unenhanced_sommerfeld_coefficient_mJ_per_K2_per_mol_of_atoms": 1.15, "density_g_per_cm3": 5.59, "volume_Å3_per_atom": 19.15, "magnetic_order": "antiferromagnetic", "kind_of_order_is_decided_in_this_method": true, "net_moment_μB_per_formula_unit": 0.0, "dimensions_of_bonding": 3, "is_polar": false, "nearest_neighbours_Å": {"Sc–Pd": 2.74, "Sc–Co": 2.76}, "neighbours": {"Sc1": "1 Co at 2.76 Å, 4 Pd (3 at 2.79 and 1 at 2.88 Å) and 6 Sc (3 at 3.21 and 3 at 3.26 Å)", "Sc2": "4 Pd (1 at 2.74 and 3 at 2.78 Å), 3 Co at 2.79 Å and 6 Sc at 3.21 Å", "Co": "8 Sc (2 at 2.76 and 6 at 2.79 Å) and 6 Pd at 3.20 Å", "Pd": "8 Sc at 2.74 to 2.88 Å and 3 Co at 3.20 Å"}, "lowest_mixture_of_other_formulas": [{"formula": "Sc2CoPd", "space_group": "P4/mmm", "share_of_atoms": 0.571, "formation_energy_eV_per_atom": -0.637, "structure_is_from": "Alexandria"}, {"formula": "Sc2Pd", "space_group": "Fd-3m", "share_of_atoms": 0.429, "formation_energy_eV_per_atom": -0.662, "structure_is_from": "the Materials Project"}], "energy_above_that_mixture_meV_per_atom": 91}, "run_times": {"relaxation_and_ground_state": ["The learned potential PET-OMat, first guess at the structure, which DFT may not use (7 atoms): 9 s on 4 vCPUs (AMD EPYC).", "r²SCAN single point, 3 runs (7 atoms): from 9 s (392 k-points, light settings) to 14 s (392 k-points, spin-polarised, light settings) on 4 vCPUs (AMD EPYC), summing to 33 s.", "r²SCAN single point, 5 runs (spin-polarised): from 10 s (14 atoms, 196 k-points, light settings) to 51 s (14 atoms, 432 k-points) on 16 vCPUs, summing to 2.0 min.", "r²SCAN relaxation (7 atoms, 256 k-points, spin-polarised, 5 steps): 17 s on 16 vCPUs (Intel Xeon).", "r²SCAN single point with band energies (14 atoms, 432 k-points, bands at 249 k-points, spin-polarised): 80 s on 16 vCPUs (AMD EPYC).", "Together these used 61 vCPU-minutes."]}}